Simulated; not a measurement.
{"formula": "BaSrGaGeN", "space_group": "P2_1/m", "property": "infrared spectrum", "method": {"name": "r²SCAN+rVV10, from the harmonic vibrations at Γ and the Born charges, with the response to a field in r²SCAN", "program": "dft", "known_error": "In our tests of r²SCAN on 200 measured infrared and Raman lines of 41 crystals, half of the frequencies were within 1.6% and nine in ten within 7%, soft ones worst, but no intensity was compared with a measurement."}, "notes": ["By symmetry, the optical modes are 10Ag + 5Bg, seen in Raman spectra alone; and 4Au + 8Bu, seen in infrared spectra alone.", "Only a few kinds of bond are examined in naming a mode's motion, so it may also stretch others.", "The lines are at their harmonic, transverse frequencies. Stability away from Γ wasn't calculated. Intensities are areas, averaged over directions and for a mole of the formula as it's written. A relative one has the largest as 100, and is null where symmetry forbids the line. Brackets give the direction of the field that is absorbed. Only the main shares of the kinetic energy are given."], "caution": "Some of these results are doubtful; see the notes after them.", "values": {"infrared_active_lines": 12, "strongest_line_cm-1": null}, "structure": {"cell": {"a": 7.057, "b": 4.111, "c": 9.007, "beta": 108.74}, "sites": [["Ba", "2e", 0.2078, 0.25, 0.4621], ["Sr", "2e", 0.1854, 0.25, 0.881], ["Ga", "2e", 0.5362, 0.25, 0.236], ["Ge", "2e", 0.6692, 0.25, 0.8103], ["N", "2e", 0.8179, 0.25, 0.3172]], "relaxed_in": "r²SCAN+rVV10", "starting_structure": "a calculated one from the Open Quantum Materials Database"}, "ground_state": {"method": "r²SCAN+rVV10", "program": "dft", "energy_above_hull_meV_per_atom": 19, "magnetic_order": "none"}, "notes_on_the_results": {"notes": ["In r²SCAN+rVV10 the gap is only 0.08 eV, under our limit of 0.1 eV, below which the response to a field may not be converged. So the spectrum's numbers are only as calculated, and none but the number of lines counts as a value.", "The Born charges, as means over directions and each element's atoms, are 2.97 for Ba, 2.25 for Sr, 1.97 for Ga, −3.26 for Ge and −3.93 for N. A line's dipole needn't follow from the mean Born charges, since their principal values run from 0.51 to 3.90 for Ga, from −5.04 to −2.03 for Ge and from −5.08 to −3.11 for N.", "The highest longitudinal wave lies at 645 cm⁻¹.", "The remaining notes are on the crystal's structure and ground state.", "In r²SCAN+rVV10, a gap as narrow as this crystal's is often half the real one, or less."]}, "run_times": {"this_property": ["r²SCAN+rVV10 finite-difference Γ-point phonons with their ground state (10 atoms, 144 k-points): 2.5 min on 16 vCPUs (Intel Xeon).", "r²SCAN DFPT permittivity and Born charges with their ground state (10 atoms, 144 k-points, further k-points of its own for the field's response): 3.7 min on 16 vCPUs (Intel Xeon).", "Together these used 1.7 vCPU-hours."]}}